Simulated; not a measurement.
{"formula": "Sc5Ir2Ga5", "space_group": "Immm", "property": "electric field gradients and quadrupole couplings", "method": {"name": "r²SCAN", "program": "dft", "known_error": "These runs use's own PAW data, which differ from the ground state's."}, "notes": ["The gradients are for atoms at rest. Vzz is the tensor's principal value of largest size. A coupling is the size of eQVzz/h, for the isotope's tabulated quadrupole moment Q (Stone, IAEA, INDC(NDS)-0833, 2021). A site's number counts its element's sites in the structure's order.", "Spin–orbit coupling is left out, which can move the gradients at and beside Ir. In our tests it moved some heavy elements' by next to nothing, and Bi's in Bi₂Se₃ by over half."], "structure": {"cell": {"a": 4.406, "b": 8.71, "c": 11.279}, "sites": [["Sc", "2a", 0, 0, 0], ["Sc", "8l", 0, 0.3125, 0.1475], ["Ir", "4j", 0.5, 0, 0.1568], ["Ga", "2c", 0.5, 0.5, 0], ["Ga", "4h", 0, 0.2901, 0.5], ["Ga", "4i", 0, 0, 0.2605]], "relaxed_in": "r²SCAN", "starting_structure": "a calculated one from the Alexandria database"}, "values": {"sites": {"Sc1": {"Vzz_1e21_V_per_m2": -5.05, "asymmetry": 0.13, "isotope": "45Sc", "quadrupole_coupling_size_MHz": 26.9, "highest_NQR_line_MHz": 5.75}, "Sc2": {"Vzz_1e21_V_per_m2": -5.12, "asymmetry": 0.19, "isotope": "45Sc", "quadrupole_coupling_size_MHz": 27.3, "highest_NQR_line_MHz": 5.82}, "Ir": {"Vzz_1e21_V_per_m2": -18.1, "asymmetry": 0.12, "Vzz_axis": "along a", "isotope": "191Ir", "quadrupole_coupling_size_MHz": 356, "highest_NQR_line_MHz": 179}, "Ga1": {"Vzz_1e21_V_per_m2": 2.42, "asymmetry": 0.49, "isotope": "69Ga", "quadrupole_coupling_size_MHz": 10.0, "highest_NQR_line_MHz": 5.2}, "Ga2": {"Vzz_1e21_V_per_m2": 5.64, "asymmetry": 0.62, "isotope": "69Ga", "quadrupole_coupling_size_MHz": 23.3, "highest_NQR_line_MHz": 12.4}, "Ga3": {"Vzz_1e21_V_per_m2": -8.2, "asymmetry": 0.05, "isotope": "69Ga", "quadrupole_coupling_size_MHz": 33.9, "highest_NQR_line_MHz": 17.0}}}, "ground_state": {"method": "r²SCAN", "program": "dft", "energy_above_hull_meV_per_atom": 36, "magnetic_order": "none"}, "notes_on_the_results": {"notes": ["By Löwdin's projections in the DFT code, Ir's d orbitals hold 8.08 electrons, and dxy + dx²−y² − (dxz + dyz)/2 − dz² is −0.04, with z along the axis of Vzz. These counts move charge from anions to cations, so they compare only between sites with like neighbours, and to about 0.03 electron. A positive imbalance makes Vzz more positive, but uneven p orbitals, which aren't counted, often outweigh it.", "The gradient at Ir is less sure than the known error says.", "At Sc1, Sc2, Ga1, Ga2 and Ga3, a coarser mesh of k-points may change the gradient by up to a quarter, or by 0.04 × 10²¹ V/m² where it is small."]}, "run_times": {"this_property": ["r²SCAN single point with electric field gradients (12 atoms, 864 k-points): 56 s on 4 vCPUs (Intel Xeon).", "r²SCAN single point with electric field gradients on a coarser k-mesh as a check (12 atoms, 432 k-points): 33 s on 4 vCPUs (Intel Xeon).", "r²SCAN single point (12 atoms, 432 k-points): 14 s on 16 vCPUs (AMD EPYC).", "Together these used 9.7 vCPU-minutes."]}}